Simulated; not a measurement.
{"material": "amorphous Si₁₆Sb₁₂Te₄₉S₂₃", "nominal_atomic_percent": {"S": 23.0, "Sb": 12.0, "Si": 16.0, "Te": 49.0}, "how_its_cells_were_made": "A learned potential (a NEP) cooled 6 melts of about 100 atoms (starting temperature 1200 K) at 0.7 K/ps, under 0.3 GPa, and another, PET-MAD, annealed them. VASP, in r²SCAN+rVV10 without spin, then relaxed each glass's atoms and volume at 0 K. The melts were cooled under a load, which was chosen to bring six trial glasses near their measured densities. So fast a quench leaves more disorder than a real glass has, and the composition may really crystallise or unmix.", "cell": "Number 5 of 6. One cell's values scatter about the glass's.", "atoms_in_the_cell": {"S": 23, "Sb": 12, "Si": 16, "Te": 49}, "structure": {"method": "A learned potential's quench, last relaxed in r²SCAN+rVV10 by our DFT code.", "cubic_cell_side_angstrom": 15.037, "positions_angstrom": {"S": [[10.76, 9.68, 14.08], [1.21, 9.51, 11.65], [1.1, 10.85, 2.05], [13.04, 11.71, 0.25], [10.74, 4.33, 7.68], [1.01, 8.21, 0.09], [3.74, 7.27, 12.99], [9.61, 6.49, 14.08], [2.08, 2.29, 3.55], [11.31, 7.48, 8.28], [3.55, 10.64, 14.1], [8.54, 9.09, 11.78], [14.08, 0.92, 3.48], [13.38, 12.55, 3.38], [10.13, 5.54, 10.89], [6.84, 5.35, 12.24], [0.75, 13.9, 1.06], [4.35, 11.14, 10.89], [0.81, 6.17, 12.27], [3.72, 8.59, 2.53], [0.74, 7.43, 3.51], [3.31, 7.25, 9.68], [13.63, 5.35, 9.51]], "Sb": [[7.4, 14.92, 6.64], [5.06, 11.28, 7.63], [2.4, 8.9, 4.66], [12.67, 2.56, 11.92], [5.64, 10.06, 12.85], [14.98, 2.9, 2.24], [6.02, 14.16, 10.31], [3.88, 14.27, 13.31], [10.0, 5.92, 2.3], [12.28, 8.08, 4.61], [9.21, 12.89, 4.08], [11.13, 12.56, 8.49]], "Si": [[11.81, 12.21, 1.96], [12.39, 5.71, 7.77], [2.04, 7.47, 1.83], [9.01, 8.52, 13.8], [2.23, 7.62, 11.51], [1.95, 6.64, 14.04], [2.67, 11.02, 12.18], [0.9, 0.79, 4.46], [10.14, 10.5, 12.16], [14.77, 3.64, 8.9], [2.1, 12.74, 2.24], [9.86, 5.97, 8.8], [8.4, 4.31, 11.17], [14.56, 12.24, 1.64], [7.74, 5.43, 14.18], [2.17, 6.74, 7.92]], "Te": [[7.19, 12.11, 14.07], [4.31, 14.04, 8.06], [13.33, 11.72, 6.95], [6.96, 0.61, 2.18], [7.73, 11.45, 8.75], [7.33, 3.65, 8.96], [5.43, 11.08, 4.86], [13.38, 2.21, 7.28], [6.15, 3.22, 2.42], [2.55, 5.15, 0.94], [5.42, 1.87, 6.19], [9.2, 2.27, 12.42], [3.9, 6.87, 6.01], [6.26, 6.47, 0.86], [12.0, 2.39, 0.95], [13.78, 5.83, 5.71], [1.91, 10.54, 8.08], [0.98, 2.29, 14.62], [1.88, 13.44, 4.67], [7.04, 3.78, 4.99], [6.56, 8.8, 5.98], [4.66, 1.24, 11.51], [8.21, 3.08, 14.95], [8.96, 10.3, 6.56], [10.3, 14.18, 1.71], [1.82, 4.25, 7.58], [0.36, 2.36, 10.95], [11.95, 10.4, 10.45], [9.39, 1.41, 5.36], [0.13, 12.4, 9.0], [9.73, 6.95, 4.91], [0.26, 8.31, 7.32], [11.12, 14.23, 5.79], [4.51, 12.64, 1.62], [7.15, 9.16, 0.42], [1.4, 13.2, 12.25], [12.67, 14.75, 9.61], [9.49, 12.92, 12.5], [12.98, 4.34, 14.19], [13.12, 0.36, 13.61], [10.29, 10.49, 2.99], [8.18, 0.66, 9.27], [11.39, 3.73, 3.35], [4.9, 14.53, 3.7], [7.46, 6.54, 8.45], [0.65, 0.75, 6.99], [12.51, 13.19, 11.93], [12.38, 7.43, 1.88], [3.34, 1.1, 0.3]]}}, "density": {"method": "The volume that VASP's r²SCAN+rVV10 gave after the learned potential's quench.", "known_error": "It was about 4% under the measured density in 32 chalcogenide glasses and films.", "g_per_cm3": 4.35}, "thermal_conductivity": {"method": "Calculated by the harmonic theory of Allen and Feldman, in r²SCAN+rVV10 without spin, by our plane-wave PAW DFT code. That relaxed the cell's atoms again at its volume, to 0.003 eV/Å, and found its force constants by perturbation theory, at 300 eV and Γ. They were interpolated to 4×4×4 wavevectors, with the long-ranged forces of the Born charges. A mode's diffusivity sums its couplings to the others by the heat flux, and we gave that sum's delta function a Gaussian's standard deviation of 0.41 meV, which is four spacings of the lower half of the modes. The modes have Bose–Einstein statistics, and the structure is frozen at every temperature. Anharmonicity, the long free paths of sound waves, any electrons' heat and a film's interfaces are left out.", "known_error": "It usually reads low, and it failed its check on changes. For about 35 chalcogenide glasses and films at room temperature, it gave a median of about 0.75 of the measured value, and 0.6 to 1.15 for eight in ten. Most bulk selenides read about 0.7, as did Ge₂Sb₂Te₅, the best-measured film, while one laboratory's films and two Te-rich glasses mostly read high. It followed the changes among bulk Ge–Ga–Se glasses, but among like tellurides it did worse than assuming none. Other temperatures are unchecked, and many such glasses soften or crystallise below 600 K.", "at_300_k_w_per_m_k": 0.116, "along_x_y_and_z_at_300_k_w_per_m_k": [0.107, 0.112, 0.129], "by_temperature_w_per_m_k": {"100 K": 0.107, "150 K": 0.112, "200 K": 0.114, "250 K": 0.115, "300 K": 0.116, "400 K": 0.117, "500 K": 0.117, "600 K": 0.117}}, "dielectric_response": {"method": "Perturbation theory in r²SCAN+rVV10 by our DFT code, on one shifted k-point, with the ions' part from the harmonic modes at Γ. One soft mode can dominate that part in a cell.", "known_error": "These weren't checked against measurements, and defect levels in a quenched cell's gap can inflate them. In 99 chalcogenide cells the electronic constant was a median 6% above that of a method in VASP, and the static one 9%. In this cell, the program warned that the k-points may be too few for this response.", "electronic_dielectric_constant": 9.48, "static_dielectric_constant": 18.4, "mean_born_charges_e": {"S": -1.69, "Sb": 2.53, "Si": 2.47, "Te": -0.63}}, "run_times": ["r²SCAN+rVV10 relaxation, perturbation theory with a field and Allen–Feldman sums in our DFT code (100 atoms): 947 s on 16 vCPUs (AMD EPYC)."]}